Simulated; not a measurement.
{"formula": "NaLiP2O6", "space_group": "C2/c", "property": "refractive index and optical absorption", "method": {"name": "r²SCAN by independent particles, moved to HSE06's gap, without excitons, local fields, phonons or spin–orbit coupling", "program": "dft", "known_error": "In our tests on 54 crystals with direct gaps over 1.2 eV, it missed the refractive index measured below the gap by 3% on average, while Abbe numbers were about a quarter too high, and absorption near the edge was often only half the measured."}, "notes": ["The onsets share the error of HSE06's gap. In our tests on 19 crystals other than halides to which it gave over 6 eV, HSE06 missed the measured gap, mostly an edge of absorption, by 0.65 eV on average, and was usually too narrow.", "The remaining notes are on the crystal's structure and ground state.", "The gap in r²SCAN is typically 20 to 30% too narrow, by our tests."], "values": {"refractive_index_at_long_wavelengths": 1.56, "electronic_permittivity": 2.42, "refractive_index_at_589_nm": 1.57, "refractive_index_at_589_nm_by_polarisation": {"at 9° from c": 1.55, "along b": 1.57, "nearly perpendicular to the bc plane": 1.58}, "birefringence_at_long_wavelengths": 0.022, "birefringence_at_589_nm": 0.022, "abbe_number": 85, "onset_of_direct_absorption_at_1_per_μm_eV": 8.04, "onset_above_band_gap_eV": 0.38, "onset_of_direct_absorption_at_10_per_μm_eV": 9.28, "direct_absorption_at_589_nm_per_μm": 0, "efficiency_of_an_ideal_solar_cell_0.5_μm_thick_by_direct_absorption_percent": 0.0}, "structure": {"cell": {"a": 9.869, "b": 9.849, "c": 4.931, "beta": 107.35}, "sites": [["Na", "4e", 0, 0.1068, 0.25], ["Li", "4e", 0, 0.7737, 0.25], ["P", "8f", 0.2027, 0.4134, 0.2083], ["O", "8f", 0.1199, 0.2877, 0.1115], ["O", "8f", 0.1387, 0.0902, 0.6987], ["O", "8f", 0.1493, 0.4737, 0.4621]], "relaxed_in": "r²SCAN", "starting_structure": "a calculated one from the Alexandria database"}, "ground_state": {"method": "r²SCAN", "program": "dft", "energy_above_hull_meV_per_atom": 15, "magnetic_order": "none"}, "notes_on_the_results": {"notes": ["Every transition is moved up by 1.21 eV, which makes the least direct gap 7.80 eV, as in HSE06. The band gap in HSE06 is 7.66 eV, and without phonons nothing is absorbed between the two.", "The transition across r²SCAN's least direct gap, at Γ, is forbidden or nearly so: its Kane energy 2|p|²/m is under 0.01 eV. The first transition at that point whose mean Kane energy is 1 eV or more lies 0.81 eV higher.", "Some polarisation reaches 1 per μm at 7.95 eV, and at 8.49 eV all of them do, a spread of 0.53 eV. The first polarisation lies at 9° from a and the last along b, 90° apart.", "Up to 15 eV, the mean ε₂, smoothed by 0.1 eV, has a peak of 3.9 at 11.8 eV."]}, "run_times": {"this_property": ["HSE06 single point with band energies (20 atoms, 24 k-points, bands at 2 k-points): 40 s on 16 vCPUs (Intel Xeon).", "r²SCAN single point with independent-particle optics (20 atoms, 75 k-points, 118 bands, k·p interpolation between the k-points): 41 s on 4 vCPUs (Intel Xeon).", "r²SCAN single point with independent-particle optics (20 atoms, 75 k-points, 1 k-point for the optics, 41 empty bands): 15 s on 4 vCPUs (Intel Xeon).", "Together these used 14 vCPU-minutes."]}}